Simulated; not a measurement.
{"material": "amorphous SiO₂/largely crystalline HfO₂ with an oxide layer of 75% Sr and 25% Ta", "family": "dipole layers between amorphous silica and largely crystalline hafnia", "design": {"dopant": "Sr", "codopant": "Ta", "share": 25}, "added_cations_1e14_per_cm2": {"Sr": 5.44, "Ta": 1.81}, "method": "Learned potentials made this structure. NEP89 quenched the two films, and PET-MAD relaxed them, and then, with every mass set to 25 u, melted the middle of the stack at 5000 K, held it at 3200 K for 4.5 ps, cooled it to 1400 K in 9 ps and then to 100 K, and relaxed it. r²SCAN at 500 eV (PAW, Γ point, dipole correction) then relaxed it for up to 12 steps, towards 0.12 eV/Å. Atoms tagged 0 stayed where the potentials put them, and those tagged 2 moved as one body. The undoped stacks' and crystalline oxides' values were calculated beforehand in the DFT code, with the same PAW files. A threshold shift is the vacuum step of a blank, which is the same stack with a layer of HfO₂, less this stack's.", "check_against_measurements": "This method missed its check: for six elements, differences between mean shifts were 0.32 V off, where 0.25 was allowed and predicting no change gives 0.44. That supports a large change's direction, and not its size. The other quantities are unchecked. Measured with Sr alone, in other stacks: the most negative of five caps of unknown dose (Kirsch et al., Applied Physics Letters, 2008), whose shifts were 0.25 to 0.6 V in size (Sivasubramani et al., VLSI Symposium 2007).", "limits": "There is no silicon channel, gate metal or fixed charge, and the layer was put at the interface by hand. The potentials have no explicit long-range electrostatics. PET-MAD's energies favour large dipoles more than r²SCAN's do, so it probably exaggerates differences between layers. The slab's free faces can set its gap. The melt's height is fixed by an assumed volume for each oxide, which the added thickness mostly repeats.", "note": "This is one small glass. Its step scatters from glass to glass by 0.6 to 1.2 V, depending on the layer, so only the mean of many is a prediction. A state's shares are as the DFT code divides it among the atoms, and another division would give other shares.", "zero_of_the_shifts": "The blank only adds HfO₂ to HfO₂, which should shift nothing, yet its vacuum step lies 0.26 ± 0.05 V from that of the stack with no layer, for an unknown cause. So the zero of these shifts is unsure by about that much, and those from the blank were mostly more negative than the measured ones.", "threshold_shift_of_all_cells_V": {"mean": -0.908, "standard_error": 0.078, "cells": 128, "mean_from_the_stack_with_no_layer": -0.643}, "r2SCAN": {"vacuum_step_hafnia_less_silica_eV": 0.011, "slab_gap_eV": 3.228, "highest_filled_state_shares": {"O": 0.95, "Si": 0.0, "Hf": 0.05, "Ta": 0.0, "Sr": 0.0}, "lowest_empty_state_shares": {"O": 0.53, "Si": 0.42, "Hf": 0.0, "Ta": 0.0, "Sr": 0.05}, "threshold_shift_V": -1.504, "largest_force_left_eV_per_angstrom": 0.099, "dopants": {"Sr": {"effective_coordination_number": 5.01, "oxygen_bond_angstrom": 2.532, "share_of_its_oxygens_on_Si": 0.71, "share_of_its_oxygens_on_Hf": 0.35}, "Ta": {"effective_coordination_number": 5.79, "oxygen_bond_angstrom": 1.99, "share_of_its_oxygens_on_Si": 0.17, "share_of_its_oxygens_on_Hf": 0.75}}, "Si_O_Si_bridges": 40, "oxygens_on_one_Si": 15, "O_O_bonds": 0}, "HSE06_on_that_structure": {"vacuum_step_hafnia_less_silica_eV": -0.045, "slab_gap_eV": 4.21}, "structure_from_the_learned_potentials": {"cell_angstrom": [10.5, 10.5, 29.0], "elements": "O Si Si O O Si Si O O Si O O Si O O O O O Si O O O O O O O O O Si O O Si O O O Si Si O O O Si O O O Si O O Si O O Si Si Si O Si O O O O Si O O Si Si Si O Si Si O O O O Hf Hf O Hf Hf O O O Hf Hf O O O O O O O O O O Hf O O O Hf Hf Hf O O O O O O Hf O Hf O O O O O O O O O Hf Hf Hf O O O Hf O O O Hf O O Hf Hf Hf O O Hf O O Hf O O Hf O Hf O Ta O O Sr O O O O Sr Sr O Sr Ta Sr Sr O O O", "tags": "1000101111101001001100001010101011101111000010000101110001101010001001101211121122121222121222211212211122211212112222212111111212112122221111221111111111111111111", "positions_angstrom": [[8.201, 0.004, 13.345], [2.773, 7.508, 5.978], [5.548, 6.995, 6.782], [3.584, 1.217, 7.723], [9.224, 4.149, 11.037], [3.217, 6.475, 8.488], [9.35, 5.634, 10.304], [2.26, 4.257, 11.507], [3.481, 8.034, 14.475], [8.566, 3.656, 15.275], [4.197, 3.884, 14.937], [2.497, 7.604, 7.577], [3.279, 5.37, 11.08], [8.548, 8.969, 5.82], [0.393, 4.509, 6.556], [9.798, 8.728, 12.05], [6.854, 7.806, 7.294], [10.115, 5.268, 8.919], [4.113, 1.026, 9.193], [0.439, 10.425, 13.656], [9.142, 8.653, 8.39], [6.147, 5.694, 6.02], [2.276, 0.732, 5.59], [8.913, 0.657, 7.357], [1.589, 3.482, 15.178], [10.33, 0.14, 5.213], [9.274, 8.446, 14.606], [8.212, 4.478, 7.264], [9.586, 9.616, 13.491], [4.796, 1.503, 5.44], [8.43, 2.493, 9.022], [2.027, 4.667, 6.51], [2.857, 6.577, 10.05], [8.399, 1.822, 11.61], [3.491, 0.025, 10.175], [0.05, 9.358, 8.81], [5.485, 3.749, 9.501], [4.237, 2.085, 17.814], [7.16, 0.203, 9.546], [1.756, 7.802, 12.438], [6.69, 4.342, 6.721], [7.545, 0.778, 5.096], [4.416, 7.71, 5.826], [2.776, 3.269, 6.1], [7.822, 1.623, 13.137], [5.593, 3.934, 7.863], [2.401, 5.958, 5.542], [9.656, 5.201, 7.372], [9.346, 6.672, 6.761], [4.839, 2.289, 9.765], [8.824, 0.057, 5.825], [2.757, 4.631, 15.27], [0.492, 7.758, 11.413], [0.774, 8.279, 9.902], [1.202, 10.078, 5.918], [2.55, 5.073, 7.998], [4.798, 6.534, 8.142], [10.455, 6.238, 11.391], [4.6, 4.795, 10.315], [6.364, 1.635, 5.854], [6.784, 3.756, 10.482], [6.475, 1.238, 7.436], [8.215, 2.979, 10.526], [3.366, 1.736, 6.207], [7.773, 1.135, 8.419], [0.888, 9.844, 7.508], [2.887, 7.034, 13.415], [8.456, 7.984, 7.086], [6.737, 3.186, 5.608], [2.161, 5.723, 14.13], [10.337, 0.1, 9.783], [1.851, 8.677, 5.324], [4.796, 3.169, 19.671], [4.692, 2.249, 23.478], [9.436, 3.041, 16.469], [8.079, 3.482, 19.808], [1.132, 8.639, 19.782], [2.941, 1.101, 23.902], [2.974, 9.987, 20.233], [9.723, 6.762, 16.608], [2.939, 10.166, 22.374], [6.444, 10.165, 22.372], [10.006, 4.444, 20.234], [4.691, 3.502, 21.896], [6.356, 2.154, 13.318], [6.444, 8.792, 23.843], [9.942, 8.791, 23.854], [8.202, 8.754, 21.891], [6.747, 1.513, 16.472], [2.939, 6.353, 23.903], [6.379, 9.877, 20.311], [4.692, 0.777, 22.087], [9.939, 4.911, 22.378], [8.191, 6.03, 22.083], [6.442, 1.1, 23.901], [2.962, 7.478, 20.032], [8.171, 8.945, 19.775], [4.691, 7.5, 23.474], [2.858, 6.084, 18.506], [1.183, 8.754, 21.891], [8.194, 3.504, 21.894], [1.297, 7.29, 18.155], [3.022, 2.046, 19.96], [6.477, 2.245, 19.687], [1.19, 0.781, 22.085], [2.938, 4.913, 22.381], [4.69, 6.027, 22.088], [1.345, 3.385, 19.767], [4.64, 7.1, 18.131], [6.443, 3.542, 23.849], [7.007, 4.037, 15.534], [8.194, 0.78, 22.082], [10.011, 0.48, 16.268], [7.111, 6.77, 13.785], [1.19, 3.502, 21.898], [2.937, 8.793, 23.842], [6.441, 6.352, 23.901], [8.194, 2.247, 23.476], [6.441, 4.914, 22.378], [6.431, 5.994, 18.356], [4.692, 8.752, 21.891], [5.286, 4.33, 17.904], [1.182, 4.744, 18.315], [0.896, 1.904, 16.314], [6.988, 6.956, 16.547], [1.272, 2.074, 18.228], [6.315, 4.781, 20.203], [8.193, 7.5, 23.474], [6.659, 7.5, 19.609], [9.937, 3.54, 23.852], [8.444, 1.014, 17.389], [5.405, 2.961, 16.385], [1.188, 7.501, 23.475], [3.024, 4.645, 20.07], [9.938, 6.348, 23.903], [9.942, 10.162, 22.376], [9.941, 1.096, 23.903], [1.189, 6.028, 22.087], [4.717, 8.636, 19.745], [8.218, 4.994, 18.351], [9.13, 5.089, 14.65], [10.062, 5.961, 18.369], [2.941, 3.542, 23.854], [1.19, 2.247, 23.48], [9.961, 9.883, 20.312], [2.913, 0.644, 18.456], [8.057, 9.684, 17.949], [2.995, 5.507, 16.568], [5.937, 4.619, 13.181], [1.396, 9.913, 18.302], [4.335, 9.834, 18.118], [8.077, 6.529, 10.201], [2.448, 0.67, 16.417], [7.64, 8.802, 10.688], [1.437, 0.319, 11.419], [9.721, 7.452, 19.63], [5.123, 8.62, 16.148], [8.312, 6.821, 15.185], [0.405, 4.263, 13.0], [0.881, 8.886, 16.149], [8.849, 2.61, 14.008], [3.912, 6.226, 12.379], [9.046, 2.009, 18.978]]}, "structure_after_r2SCAN": {"cell_angstrom": [10.5, 10.5, 29.0], "elements": "O Si Si O O Si Si O O Si O O Si O O O O O Si O O O O O O O O O Si O O Si O O O Si Si O O O Si O O O Si O O Si O O Si Si Si O Si O O O O Si O O Si Si Si O Si Si O O O O Hf Hf O Hf Hf O O O Hf Hf O O O O O O O O O O Hf O O O Hf Hf Hf O O O O O O Hf O Hf O O O O O O O O O Hf Hf Hf O O O Hf O O O Hf O O Hf Hf Hf O O Hf O O Hf O O Hf O Hf O Ta O O Sr O O O O Sr Sr O Sr Ta Sr Sr O O O", "tags": "1000101111101001001100001010101011101111000010000101110001101010001001101211121122121222121222211212211122211212112222212111111212112122221111221111111111111111111", "positions_angstrom": [[8.226, 0.049, 13.322], [2.773, 7.508, 5.978], [5.548, 6.995, 6.782], [3.584, 1.217, 7.723], [9.225, 4.138, 11.017], [3.217, 6.475, 8.488], [9.348, 5.629, 10.307], [2.39, 4.343, 11.527], [3.437, 8.239, 14.354], [8.666, 3.775, 15.122], [4.314, 4.055, 14.757], [2.497, 7.604, 7.577], [3.375, 5.47, 11.09], [8.548, 8.969, 5.82], [0.393, 4.509, 6.556], [9.74, 8.723, 11.958], [6.854, 7.806, 7.294], [10.115, 5.268, 8.919], [4.334, 0.961, 9.106], [0.498, 10.484, 13.425], [9.142, 8.653, 8.39], [6.147, 5.694, 6.02], [2.276, 0.732, 5.59], [8.913, 0.657, 7.357], [1.736, 3.624, 15.078], [10.33, 0.14, 5.213], [9.411, 8.552, 14.524], [8.212, 4.478, 7.264], [9.632, 9.687, 13.363], [4.796, 1.503, 5.44], [8.452, 2.48, 8.999], [2.027, 4.667, 6.51], [2.892, 6.627, 10.04], [8.347, 1.794, 11.556], [3.857, -0.176, 10.028], [0.05, 9.358, 8.81], [5.479, 3.766, 9.503], [4.373, 2.229, 17.64], [7.124, 0.188, 9.521], [1.752, 7.897, 12.323], [6.69, 4.342, 6.721], [7.545, 0.778, 5.096], [4.416, 7.71, 5.826], [2.776, 3.269, 6.1], [7.833, 1.66, 13.109], [5.593, 3.934, 7.863], [2.401, 5.958, 5.542], [9.656, 5.201, 7.372], [9.346, 6.672, 6.761], [4.775, 2.332, 9.75], [8.824, 0.057, 5.825], [2.882, 4.79, 15.127], [0.445, 7.765, 11.355], [0.76, 8.225, 9.834], [1.202, 10.078, 5.918], [2.55, 5.073, 7.998], [4.798, 6.534, 8.142], [10.461, 6.23, 11.378], [4.689, 4.883, 10.321], [6.364, 1.635, 5.854], [6.796, 3.732, 10.445], [6.475, 1.238, 7.436], [8.226, 2.968, 10.504], [3.366, 1.736, 6.207], [7.773, 1.135, 8.419], [0.888, 9.844, 7.508], [2.9, 7.178, 13.323], [8.456, 7.984, 7.086], [6.737, 3.186, 5.608], [2.202, 5.854, 14.005], [10.465, 0.099, 9.799], [1.851, 8.677, 5.324], [4.956, 3.334, 19.504], [4.861, 2.419, 23.293], [9.575, 3.188, 16.298], [8.239, 3.628, 19.631], [1.255, 8.778, 19.594], [3.11, 1.271, 23.717], [3.162, 10.176, 20.047], [9.858, 6.774, 16.394], [3.108, 10.336, 22.19], [6.613, 10.335, 22.188], [10.175, 4.614, 20.031], [4.861, 3.672, 21.711], [6.371, 2.195, 13.334], [6.613, 8.962, 23.658], [10.111, 8.961, 23.669], [8.372, 8.924, 21.706], [6.908, 1.696, 16.312], [3.109, 6.523, 23.718], [6.544, 10.037, 20.114], [4.861, 0.947, 21.902], [10.108, 5.081, 22.194], [8.36, 6.2, 21.898], [6.612, 1.27, 23.716], [3.108, 7.66, 19.832], [8.335, 9.096, 19.594], [4.86, 7.67, 23.29], [3.01, 6.249, 18.342], [1.353, 8.924, 21.706], [8.363, 3.674, 21.709], [1.422, 7.413, 17.969], [3.197, 2.214, 19.81], [6.626, 2.409, 19.524], [1.36, 0.951, 21.901], [3.107, 5.083, 22.196], [4.859, 6.197, 21.903], [1.526, 3.541, 19.608], [4.803, 7.248, 17.97], [6.612, 3.712, 23.664], [7.123, 4.218, 15.386], [8.363, 0.95, 21.898], [10.18, 0.627, 16.106], [7.275, 6.948, 13.565], [1.36, 3.672, 21.714], [3.106, 8.963, 23.658], [6.61, 6.522, 23.716], [8.363, 2.417, 23.291], [6.61, 5.084, 22.193], [6.584, 6.128, 18.194], [4.862, 8.922, 21.706], [5.428, 4.472, 17.713], [1.365, 4.86, 18.117], [1.052, 2.054, 16.224], [7.108, 7.086, 16.356], [1.417, 2.166, 18.133], [6.473, 4.945, 20.013], [8.362, 7.67, 23.289], [6.829, 7.656, 19.418], [10.106, 3.709, 23.668], [8.595, 1.152, 17.213], [5.523, 3.095, 16.208], [1.357, 7.67, 23.29], [3.191, 4.816, 19.898], [10.107, 6.518, 23.718], [10.111, 10.332, 22.191], [10.11, 1.266, 23.719], [1.358, 6.198, 21.902], [4.907, 8.797, 19.563], [8.365, 5.127, 18.167], [9.226, 5.167, 14.413], [10.225, 6.066, 18.195], [3.11, 3.712, 23.669], [1.36, 2.417, 23.296], [10.128, 10.045, 20.112], [3.084, 0.785, 18.32], [8.221, 9.82, 17.757], [3.169, 5.716, 16.38], [6.083, 4.738, 13.063], [1.584, 10.033, 18.119], [4.51, 9.983, 17.929], [8.068, 6.517, 10.194], [2.587, 0.828, 16.228], [7.46, 8.741, 10.793], [1.742, 0.106, 11.337], [9.865, 7.599, 19.42], [5.215, 8.734, 15.971], [8.44, 6.911, 15.023], [0.507, 4.227, 12.926], [1.064, 9.044, 15.957], [8.891, 2.675, 13.889], [3.999, 6.415, 12.324], [9.19, 2.157, 18.791]]}, "run_times": ["melt and quench of 2 cells with the learned potential PET-MAD, 64 runs (163 atoms): 2,571 to 5,003 s each on 4 vCPUs (AMD EPYC, Intel Xeon).", "r²SCAN relaxation, 128 runs (163 atoms): 130 to 856 s each on 16 vCPUs (AMD EPYC, Intel Xeon).", "HSE06 single point, 4 runs (163 atoms): 419 to 709 s each on 16 vCPUs (AMD EPYC, Intel Xeon)."]}